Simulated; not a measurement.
{"material": "amorphous SiO₂/largely crystalline HfO₂ with an oxide layer of 75% Ga and 25% Ba", "family": "dipole layers between amorphous silica and largely crystalline hafnia", "design": {"dopant": "Ga", "codopant": "Ba", "share": 25}, "added_cations_1e14_per_cm2": {"Ba": 1.81, "Ga": 5.44}, "method": "Learned potentials made this structure. NEP89 quenched the two films, and PET-MAD relaxed them, and then, with every mass set to 25 u, melted the middle of the stack at 5000 K, held it at 3200 K for 4.5 ps, cooled it to 1400 K in 9 ps and then to 100 K, and relaxed it. r²SCAN at 500 eV (PAW, Γ point, dipole correction) then relaxed it for up to 12 steps, towards 0.12 eV/Å. Atoms tagged 0 stayed where the potentials put them, and those tagged 2 moved as one body. The undoped stacks' and crystalline oxides' values were calculated beforehand in the DFT code, with the same PAW files. A threshold shift is the vacuum step of a blank, which is the same stack with a layer of HfO₂, less this stack's.", "check_against_measurements": "This method missed its check: for six elements, differences between mean shifts were 0.32 V off, where 0.25 was allowed and predicting no change gives 0.44. That supports a large change's direction, and not its size. The other quantities are unchecked. No measured shift was compared for Ba. No measured shift was compared for Ga.", "limits": "There is no silicon channel, gate metal or fixed charge, and the layer was put at the interface by hand. The potentials have no explicit long-range electrostatics. PET-MAD's energies favour large dipoles more than r²SCAN's do, so it probably exaggerates differences between layers. The slab's free faces can set its gap. The melt's height is fixed by an assumed volume for each oxide, which the added thickness mostly repeats.", "note": "This is one small glass. Its step scatters from glass to glass by 0.6 to 1.2 V, depending on the layer, so only the mean of many is a prediction. A state's shares are as the DFT code divides it among the atoms, and another division would give other shares.", "zero_of_the_shifts": "The blank only adds HfO₂ to HfO₂, which should shift nothing, yet its vacuum step lies 0.26 ± 0.05 V from that of the stack with no layer, for an unknown cause. So the zero of these shifts is unsure by about that much, and those from the blank were mostly more negative than the measured ones.", "threshold_shift_of_all_cells_V": {"mean": -0.39, "standard_error": 0.079, "cells": 128, "mean_from_the_stack_with_no_layer": -0.126}, "r2SCAN": {"vacuum_step_hafnia_less_silica_eV": 0.186, "slab_gap_eV": 3.783, "highest_filled_state_shares": {"O": 0.95, "Si": 0.0, "Hf": 0.04, "Ga": 0.0, "Ba": 0.0}, "lowest_empty_state_shares": {"O": 0.6, "Si": 0.11, "Hf": 0.02, "Ga": 0.25, "Ba": 0.01}, "threshold_shift_V": -0.64, "largest_force_left_eV_per_angstrom": 0.079, "dopants": {"Ba": {"effective_coordination_number": 6.35, "oxygen_bond_angstrom": 2.767, "share_of_its_oxygens_on_Si": 0.38, "share_of_its_oxygens_on_Hf": 0.62}, "Ga": {"effective_coordination_number": 4.03, "oxygen_bond_angstrom": 1.874, "share_of_its_oxygens_on_Si": 0.59, "share_of_its_oxygens_on_Hf": 0.35}}, "Si_O_Si_bridges": 39, "oxygens_on_one_Si": 18, "O_O_bonds": 0}, "structure_from_the_learned_potentials": {"cell_angstrom": [10.5, 10.5, 29.0], "elements": "O O Si Si Si O O O Si O O Si O O Si O Si O Si Si O O O O O Si O Si O O O O Si O Si Si O O Si O O O O Si O O O O O O Si O O Si O O O O O O Si O Si O Si Si O O O Si Si O O O O O O O Hf O O Hf O Hf O Hf Hf O Hf O Hf Hf O O Hf O O O Hf O O O O O O Hf O O Hf O O Hf O O Hf O Hf O Hf O Hf Hf Hf O Hf O Hf O O O Hf O O O O O O O O O Hf O O Hf Ga O Ga O O Ba O O O O Ga O Ga O O O Ga Ga Ba", "tags": "1110001110011001101110100001111000000010001001111010111100111110101110002211112111212211122112112221222112211121111121111221221112121211221111121111111111111111111", "positions_angstrom": [[7.882, 8.58, 10.247], [9.445, 10.401, 11.002], [0.658, 6.511, 11.061], [5.177, 0.056, 6.904], [10.236, 8.836, 7.29], [8.065, 0.122, 8.603], [4.141, 5.474, 12.364], [2.636, 9.794, 10.182], [7.595, 2.782, 10.887], [1.141, 4.42, 7.683], [4.697, 5.555, 5.723], [10.272, 1.255, 11.362], [7.249, 3.651, 12.181], [2.021, 5.082, 5.319], [1.091, 3.98, 6.117], [0.968, 8.108, 11.093], [10.404, 1.961, 17.231], [6.965, 6.523, 6.867], [8.862, 9.685, 9.663], [6.568, 5.031, 9.318], [0.948, 6.129, 9.488], [5.476, 10.496, 8.467], [7.625, 6.328, 9.237], [4.266, 1.364, 6.505], [8.49, 2.088, 6.874], [3.159, 6.142, 5.849], [2.283, 10.496, 5.533], [5.323, 0.665, 9.981], [9.2, 2.422, 11.043], [1.174, 1.432, 10.57], [1.569, 5.858, 12.232], [9.384, 10.019, 6.494], [2.674, 8.983, 6.047], [4.204, 9.258, 6.624], [2.622, 1.268, 6.517], [8.585, 3.684, 6.53], [8.774, 4.814, 7.711], [2.877, 6.382, 7.436], [2.445, 0.821, 9.689], [6.706, 0.15, 6.298], [2.934, 7.616, 5.165], [1.292, 8.655, 6.879], [2.957, 8.448, 12.701], [8.154, 0.487, 7.025], [1.854, 2.555, 5.939], [6.946, 6.399, 12.706], [3.151, 4.897, 9.634], [7.086, 0.508, 12.932], [7.475, 3.769, 9.619], [9.471, 7.399, 7.097], [3.971, 5.79, 10.736], [7.084, 4.106, 5.94], [5.825, 8.72, 13.43], [7.791, 6.048, 16.08], [6.569, 1.612, 10.416], [5.24, 10.115, 11.23], [10.009, 3.853, 5.684], [5.543, 4.683, 8.087], [1.811, 4.102, 17.598], [8.403, 8.348, 13.058], [7.017, 7.701, 13.75], [7.316, 4.656, 15.37], [2.564, 8.493, 11.15], [2.164, 1.002, 8.077], [5.645, 10.251, 12.821], [2.068, 5.464, 8.5], [1.848, 10.358, 15.091], [3.901, 1.508, 9.973], [5.577, 5.467, 10.504], [8.352, 6.4, 7.729], [6.032, 5.204, 6.613], [10.206, 9.215, 8.87], [9.394, 3.345, 22.19], [1.888, 10.205, 21.571], [9.814, 3.184, 18.171], [9.307, 6.282, 15.679], [8.776, 10.103, 15.1], [8.251, 8.942, 17.756], [3.33, 8.606, 22.02], [6.95, 7.278, 15.288], [7.165, 2.139, 16.821], [7.624, 10.474, 16.643], [9.972, 8.689, 23.835], [5.934, 3.739, 20.943], [1.918, 1.61, 23.496], [3.099, 1.569, 21.833], [5.102, 1.299, 17.879], [4.974, 5.655, 20.897], [7.882, 2.571, 18.873], [4.148, 3.387, 21.986], [8.705, 1.426, 21.986], [9.363, 9.931, 19.33], [9.585, 7.741, 19.44], [6.829, 4.761, 22.731], [5.99, 10.285, 20.877], [10.318, 0.96, 13.002], [9.784, 7.039, 21.949], [7.231, 7.752, 23.761], [5.956, 6.625, 22.81], [1.282, 1.4, 17.79], [9.899, 10.18, 21.695], [1.523, 3.561, 21.697], [1.999, 8.657, 23.65], [6.714, 1.91, 21.31], [3.508, 7.931, 15.302], [0.645, 6.932, 23.41], [1.742, 6.821, 21.711], [2.169, 1.956, 20.033], [4.265, 6.81, 19.332], [1.553, 6.968, 17.933], [1.911, 5.036, 23.719], [2.315, 0.179, 19.048], [2.569, 5.285, 19.94], [9.321, 0.751, 17.613], [2.531, 5.678, 16.728], [6.841, 0.613, 18.806], [8.738, 5.249, 21.951], [5.736, 8.026, 18.947], [1.184, 3.774, 19.462], [4.537, 2.646, 16.313], [0.885, 7.018, 19.793], [3.042, 5.182, 22.011], [0.53, 3.394, 23.391], [4.24, 5.949, 17.635], [8.401, 8.548, 22.356], [9.914, 1.428, 23.678], [3.767, 9.854, 15.401], [5.772, 3.039, 19.014], [10.422, 5.222, 20.118], [7.398, 10.342, 22.354], [2.863, 6.666, 13.786], [9.935, 5.219, 23.731], [9.126, 1.422, 20.039], [5.415, 8.397, 21.573], [7.468, 6.792, 21.225], [2.972, 8.243, 20.013], [3.96, 6.772, 23.071], [4.326, 0.03, 22.258], [5.678, 10.41, 16.322], [7.756, 9.172, 20.35], [7.586, 7.383, 19.133], [4.353, 0.639, 19.755], [7.816, 4.164, 20.212], [0.706, 10.278, 23.284], [8.694, 10.263, 13.3], [3.518, 7.32, 10.451], [1.076, 1.364, 14.511], [3.574, 5.113, 14.996], [2.09, 2.774, 14.005], [0.18, 8.393, 16.18], [4.489, 0.34, 13.772], [5.363, 3.387, 13.968], [9.622, 6.151, 11.443], [3.475, 0.025, 17.406], [3.648, 3.287, 14.724], [0.762, 9.458, 19.007], [8.194, 7.228, 11.389], [7.493, 6.049, 17.662], [10.369, 2.235, 15.641], [1.37, 6.357, 15.038], [6.212, 3.264, 15.663], [5.892, 4.718, 12.769], [10.148, 4.605, 14.006]]}, "structure_after_r2SCAN": {"cell_angstrom": [10.5, 10.5, 29.0], "elements": "O O Si Si Si O O O Si O O Si O O Si O Si O Si Si O O O O O Si O Si O O O O Si O Si Si O O Si O O O O Si O O O O O O Si O O Si O O O O O O Si O Si O Si Si O O O Si Si O O O O O O O Hf O O Hf O Hf O Hf Hf O Hf O Hf Hf O O Hf O O O Hf O O O O O O Hf O O Hf O O Hf O O Hf O Hf O Hf O Hf Hf Hf O Hf O Hf O O O Hf O O O O O O O O O Hf O O Hf Ga O Ga O O Ba O O O O Ga O Ga O O O Ga Ga Ba", "tags": "1110001110011001101110100001111000000010001001111010111100111110101110002211112111212211122112112221222112211121111121111221221112121211221111121111111111111111111", "positions_angstrom": [[7.842, 8.589, 10.181], [9.372, 10.45, 10.957], [0.607, 6.534, 10.96], [5.177, 0.056, 6.904], [10.236, 8.836, 7.29], [8.065, 0.122, 8.603], [4.166, 5.556, 12.34], [2.553, 9.845, 10.178], [7.518, 2.862, 10.928], [1.141, 4.42, 7.683], [4.697, 5.555, 5.723], [10.197, 1.31, 11.297], [7.242, 3.727, 12.246], [2.021, 5.082, 5.319], [1.091, 3.98, 6.117], [0.877, 8.132, 11.059], [10.152, 1.95, 17.034], [6.965, 6.523, 6.867], [8.847, 9.674, 9.639], [6.517, 5.12, 9.324], [0.913, 6.196, 9.388], [5.476, 10.496, 8.467], [7.648, 6.357, 9.226], [4.266, 1.364, 6.505], [8.49, 2.088, 6.874], [3.159, 6.142, 5.849], [2.283, 10.496, 5.533], [5.287, 0.726, 9.944], [9.13, 2.484, 10.994], [1.103, 1.494, 10.514], [1.557, 5.83, 12.058], [9.384, 10.019, 6.494], [2.674, 8.983, 6.047], [4.204, 9.258, 6.624], [2.622, 1.268, 6.517], [8.585, 3.684, 6.53], [8.774, 4.814, 7.711], [2.877, 6.382, 7.436], [2.402, 0.867, 9.69], [6.706, 0.15, 6.298], [2.934, 7.616, 5.165], [1.292, 8.655, 6.879], [2.862, 8.476, 12.658], [8.154, 0.487, 7.025], [1.854, 2.555, 5.939], [6.891, 6.48, 12.593], [3.122, 4.919, 9.651], [6.934, 0.616, 12.89], [7.414, 3.876, 9.687], [9.471, 7.399, 7.097], [3.936, 5.872, 10.727], [7.084, 4.106, 5.94], [5.728, 8.804, 13.311], [7.476, 6.02, 15.776], [6.505, 1.704, 10.387], [5.193, 10.146, 11.143], [10.009, 3.853, 5.684], [5.543, 4.683, 8.087], [1.541, 4.002, 17.363], [8.336, 8.436, 12.893], [6.953, 7.817, 13.573], [6.564, 4.881, 14.946], [2.472, 8.529, 11.113], [2.164, 1.002, 8.077], [5.507, 10.336, 12.742], [2.068, 5.464, 8.5], [1.609, 10.235, 14.904], [3.858, 1.558, 9.945], [5.523, 5.717, 10.396], [8.352, 6.4, 7.729], [6.032, 5.204, 6.613], [10.206, 9.215, 8.87], [9.134, 3.409, 21.887], [1.629, 10.269, 21.268], [9.598, 3.172, 17.987], [8.999, 5.934, 15.348], [8.615, 10.133, 14.931], [7.933, 8.972, 17.482], [3.071, 8.67, 21.716], [6.914, 7.448, 15.127], [6.986, 2.265, 16.537], [7.361, 10.517, 16.391], [9.713, 8.753, 23.531], [5.663, 3.819, 20.643], [1.659, 1.674, 23.193], [2.84, 1.633, 21.53], [4.779, 1.318, 17.652], [4.697, 5.729, 20.573], [7.586, 2.615, 18.616], [3.888, 3.451, 21.683], [8.446, 1.49, 21.682], [9.09, 9.941, 19.058], [9.286, 7.692, 19.047], [6.57, 4.825, 22.427], [5.73, 10.345, 20.596], [10.175, 1.016, 12.919], [9.525, 7.103, 21.646], [6.972, 7.816, 23.458], [5.696, 6.689, 22.506], [0.984, 1.229, 17.507], [9.64, 10.244, 21.392], [1.264, 3.625, 21.393], [1.74, 8.721, 23.347], [6.477, 1.986, 20.96], [3.413, 7.854, 15.192], [0.386, 6.996, 23.106], [1.483, 6.885, 21.408], [1.84, 1.963, 19.745], [3.939, 6.826, 18.984], [1.397, 6.952, 17.673], [1.652, 5.1, 23.416], [2.036, 0.126, 18.839], [2.287, 5.34, 19.654], [9.008, 0.791, 17.387], [2.295, 5.552, 16.51], [6.534, 0.661, 18.508], [8.479, 5.313, 21.648], [5.438, 8.004, 18.605], [0.882, 3.812, 19.244], [4.215, 2.616, 16.099], [0.617, 7.083, 19.5], [2.783, 5.246, 21.707], [0.271, 3.458, 23.087], [4.017, 5.794, 17.385], [8.142, 8.612, 22.053], [9.655, 1.492, 23.375], [3.546, 9.796, 15.214], [5.476, 3.078, 18.731], [10.144, 5.28, 19.874], [7.139, 10.406, 22.051], [2.758, 6.643, 13.677], [9.676, 5.283, 23.428], [8.834, 1.435, 19.752], [5.156, 8.461, 21.269], [7.195, 6.851, 20.922], [2.721, 8.34, 19.709], [3.701, 6.836, 22.768], [4.067, 0.093, 21.954], [5.417, 10.505, 16.06], [7.48, 9.191, 20.04], [7.287, 7.378, 18.823], [4.046, 0.71, 19.522], [7.536, 4.247, 19.896], [0.447, 10.342, 22.981], [8.559, 10.34, 13.141], [3.414, 7.374, 10.398], [0.869, 1.289, 14.434], [3.332, 4.98, 14.781], [1.85, 2.654, 13.76], [-0.185, 8.228, 15.938], [4.267, 0.368, 13.609], [5.124, 3.185, 13.698], [9.58, 6.152, 11.347], [3.231, -0.057, 17.204], [3.415, 3.163, 14.429], [0.477, 9.38, 18.826], [8.126, 7.196, 11.273], [7.217, 5.991, 17.356], [10.152, 2.256, 15.451], [1.18, 6.329, 14.825], [5.881, 3.21, 15.434], [5.892, 4.763, 12.991], [10.09, 4.464, 13.662]]}, "run_times": ["melt and quench of 2 cells with the learned potential PET-MAD, 64 runs (163 atoms): 2,168 to 7,586 s each on 4 vCPUs (AMD EPYC, Intel Xeon).", "r²SCAN relaxation, 128 runs (163 atoms): 116 to 710 s each on 16 vCPUs (AMD EPYC, Intel Xeon).", "HSE06 single point, 4 runs (163 atoms): 454 to 679 s each on 16 vCPUs (AMD EPYC)."]}